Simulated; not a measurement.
{"formula": "Sc3Au4Al2", "space_group": "C2/m", "property": "plasma frequency and Fermi velocity", "method": {"name": "r²SCAN", "program": "The DFT code and BoltzTraP2 26.3.1", "known_error": "In our tests on 28 metals, its plasma frequencies missed the measured ones by 13% in the median and were mostly too high, most of all in the magnets Fe and FeSn, at 1.7 and 2.6 times the measured."}, "notes": ["BoltzTraP2 interpolated the bands from 913 irreducible k-points. The sums over the Fermi surface are at 300 K, without spin–orbit coupling. The plasma frequency is Drude's, unscreened. All electrons are taken to have one mean free path λ, which isn't calculated. Correlations that make electrons heavier are left out."], "structure": {"cell": {"a": 10.206, "b": 4.453, "c": 8.386, "beta": 118.94}, "sites": [["Sc", "2a", 0, 0, 0], ["Sc", "4i", 0.3468, 0, 0.3139], ["Au", "4i", 0.0716, 0, 0.394], ["Au", "4i", 0.2819, 0, 0.928], ["Al", "4i", 0.3551, 0, 0.6828]], "relaxed_in": "r²SCAN", "starting_structure": "a calculated one from the Alexandria database"}, "values": {"plasma_frequency_eV": 4.12, "rms_fermi_velocity_1e5_m_per_s": 5.18, "resistivity_times_mean_free_path_1e-16_ohm_m2": 15.9, "lowest_plasma_frequency_eV": 3.13, "highest_plasma_frequency_eV": 4.79, "resistivity_times_mean_free_path_along_best_axis_1e-16_ohm_m2": 11.8, "resistivity_times_mean_free_path_along_worst_axis_1e-16_ohm_m2": 25.3}, "ground_state": {"method": "r²SCAN", "program": "dft", "energy_above_hull_meV_per_atom": 44, "magnetic_order": "none"}, "notes_on_the_results": {"notes": ["The plasma frequency is 4.79 eV at 7° from the normal to the bc plane, 4.26 along b and 3.13 at 7° from c, with a root mean square of 4.12. On their own k-mesh, these sums have 0.45 states per eV and atom at the Fermi level.", "The resistivity times λ is 11.8 × 10⁻¹⁶ Ω m² at 5° from the normal to the bc plane, 15.6 along b and 25.3 at 5° from c, with a harmonic mean of 15.9."]}, "run_times": {"this_property": ["r²SCAN single point with band energies, 5 runs (9 atoms, 288 k-points): from 12 s (bands at 357 k-points) to 22 s (bands at 913 k-points) on 16 vCPUs (AMD EPYC), summing to 77 s.", "BoltzTraP2, band interpolation and Boltzmann transport, 3 runs (9 atoms, 6 bands): from 3 s (128 irreducible k-points) to 6 s (913 irreducible k-points) on 4 vCPUs (AMD EPYC), summing to 13 s.", "Together these used 21 vCPU-minutes."]}}